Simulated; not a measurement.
{"material": "amorphous Ge₁₀Te₆₀Se₃₀", "nominal_atomic_percent": {"Ge": 10.0, "Se": 30.0, "Te": 60.0}, "how_its_cells_were_made": "A learned potential (a NEP) cooled 6 melts of about 100 atoms (starting temperature 1200 K) at 0.7 K/ps, under 0.3 GPa, and another, PET-MAD, annealed them. VASP, in r²SCAN+rVV10 without spin, then relaxed each glass's atoms and volume at 0 K. The melts were cooled under a load, which was chosen to bring six trial glasses near their measured densities. So fast a quench leaves more disorder than a real glass has, and the composition may really crystallise or unmix.", "cell": "Number 5 of 6. One cell's values scatter about the glass's.", "atoms_in_the_cell": {"Ge": 10, "Se": 30, "Te": 60}, "structure": {"method": "A learned potential's quench, last relaxed in r²SCAN+rVV10 by our DFT code.", "cubic_cell_side_angstrom": 15.085, "positions_angstrom": {"Ge": [[7.27, 13.44, 11.86], [10.11, 4.4, 6.96], [10.7, 2.65, 3.79], [14.29, 9.02, 2.5], [14.25, 3.0, 2.86], [0.63, 6.85, 8.02], [12.14, 0.27, 1.43], [14.61, 12.42, 0.9], [2.48, 9.97, 2.53], [9.73, 0.46, 13.62]], "Se": [[13.29, 2.27, 0.81], [2.18, 14.64, 13.46], [9.21, 2.63, 5.61], [12.58, 11.79, 12.69], [7.63, 0.83, 14.68], [8.29, 4.57, 8.49], [13.22, 10.46, 0.9], [1.09, 9.91, 13.29], [5.67, 14.27, 10.27], [2.09, 9.76, 4.85], [12.29, 7.83, 13.65], [1.22, 8.23, 1.53], [9.46, 14.34, 11.56], [15.03, 5.19, 2.46], [0.46, 6.47, 11.71], [13.67, 13.94, 2.57], [12.87, 2.6, 4.75], [11.36, 14.14, 14.63], [10.38, 6.53, 5.97], [10.16, 0.62, 2.68], [7.15, 11.07, 11.49], [9.36, 12.62, 2.03], [1.37, 4.89, 9.13], [1.0, 6.45, 5.77], [7.63, 9.75, 6.04], [1.38, 8.8, 9.11], [10.42, 4.47, 2.3], [10.65, 2.62, 13.35], [13.28, 6.99, 8.38], [4.78, 9.62, 1.93]], "Te": [[0.44, 12.08, 7.82], [2.56, 1.77, 8.79], [1.36, 1.93, 3.79], [10.85, 9.96, 6.86], [7.52, 8.12, 4.08], [5.41, 3.36, 12.22], [1.71, 3.78, 6.83], [6.72, 13.57, 14.42], [7.23, 15.07, 8.38], [7.21, 4.33, 0.07], [8.3, 6.3, 13.52], [13.45, 1.65, 11.29], [2.28, 7.63, 13.05], [10.73, 9.76, 10.57], [9.26, 3.37, 11.3], [7.09, 8.18, 8.09], [4.39, 2.7, 1.02], [6.51, 5.77, 6.81], [0.89, 14.11, 5.97], [9.95, 7.15, 10.17], [12.84, 6.75, 2.53], [11.35, 13.48, 8.37], [7.87, 4.97, 2.69], [2.38, 11.07, 11.27], [9.13, 10.26, 1.09], [3.35, 4.15, 13.93], [14.72, 10.51, 4.62], [4.87, 12.13, 6.06], [14.87, 13.19, 13.45], [6.09, 7.53, 12.51], [3.49, 14.46, 6.83], [4.06, 8.52, 8.53], [10.52, 1.74, 9.44], [4.7, 11.21, 8.69], [6.44, 1.52, 3.64], [12.96, 6.59, 5.62], [5.2, 2.7, 8.42], [5.59, 14.01, 3.1], [4.75, 7.54, 5.0], [0.72, 13.65, 10.09], [13.31, 9.65, 8.17], [8.74, 12.7, 8.05], [4.77, 7.36, 0.82], [11.5, 11.38, 4.63], [1.99, 12.38, 1.73], [4.84, 2.91, 5.59], [11.92, 5.99, 11.97], [9.15, 10.37, 12.9], [12.17, 3.67, 8.37], [13.39, 9.53, 11.96], [2.34, 0.89, 1.45], [12.1, 13.94, 5.79], [5.22, 5.58, 10.66], [14.71, 4.77, 13.48], [4.49, 5.58, 3.1], [3.81, 12.72, 12.92], [7.82, 12.72, 4.09], [10.26, 8.63, 3.02], [0.74, 2.42, 12.59], [14.54, 0.79, 8.89]]}}, "density": {"method": "The volume that VASP's r²SCAN+rVV10 gave after the learned potential's quench.", "known_error": "It was about 4% under the measured density in 32 chalcogenide glasses and films.", "g_per_cm3": 5.2}, "thermal_conductivity": {"method": "Calculated by the harmonic theory of Allen and Feldman, in r²SCAN+rVV10 without spin, by our plane-wave PAW DFT code. That relaxed the cell's atoms again at its volume, to 0.003 eV/Å, and found its force constants by perturbation theory, at 300 eV and Γ. They were interpolated to 4×4×4 wavevectors, with the long-ranged forces of the Born charges. A mode's diffusivity sums its couplings to the others by the heat flux, and we gave that sum's delta function a Gaussian's standard deviation of 0.28 meV, which is four spacings of the lower half of the modes. The modes have Bose–Einstein statistics, and the structure is frozen at every temperature. Anharmonicity, the long free paths of sound waves, any electrons' heat and a film's interfaces are left out.", "known_error": "It usually reads low, and it failed its check on changes. For about 35 chalcogenide glasses and films at room temperature, it gave a median of about 0.75 of the measured value, and 0.6 to 1.15 for eight in ten. Most bulk selenides read about 0.7, as did Ge₂Sb₂Te₅, the best-measured film, while one laboratory's films and two Te-rich glasses mostly read high. It followed the changes among bulk Ge–Ga–Se glasses, but among like tellurides it did worse than assuming none. Other temperatures are unchecked, and many such glasses soften or crystallise below 600 K.", "cautions": ["Some of these results are doubtful; see the notes after them."], "at_300_k_w_per_m_k": 0.132, "along_x_y_and_z_at_300_k_w_per_m_k": [0.133, 0.143, 0.121], "by_temperature_w_per_m_k": {"100 K": 0.125, "150 K": 0.13, "200 K": 0.131, "250 K": 0.132, "300 K": 0.132, "400 K": 0.133, "500 K": 0.133, "600 K": 0.133}, "notes_on_the_results": {"cautions": ["In this cell, some interpolated modes away from Γ are imaginary, and are left out."]}}, "dielectric_response": {"method": "Perturbation theory in r²SCAN+rVV10 by our DFT code, on one shifted k-point, with the ions' part from the harmonic modes at Γ. One soft mode can dominate that part in a cell.", "known_error": "These weren't checked against measurements, and defect levels in a quenched cell's gap can inflate them. In 99 chalcogenide cells the electronic constant was a median 6% above that of a method in VASP, and the static one 9%. In this cell, the program warned that the k-points may be too few for this response.", "electronic_dielectric_constant": 13.6, "static_dielectric_constant": 38.6, "mean_born_charges_e": {"Ge": 2.58, "Se": -1.53, "Te": 0.33}}, "run_times": ["r²SCAN+rVV10 relaxation, perturbation theory with a field and Allen–Feldman sums in our DFT code (100 atoms): 3,244 s on 16 vCPUs (AMD EPYC)."]}